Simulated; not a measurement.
{"formula": "Tm2Zn17", "space_group": "R-3m", "property": "electric field gradients and quadrupole couplings", "method": {"name": "r²SCAN", "program": "our DFT code", "known_error": "In our tests on 74 crystals, 83 quadrupole couplings of various elements lay typically 10% from the measured ones, and within 25% four times in five, though small ones can be far off."}, "notes": ["The gradients are for atoms at rest. Vzz is the tensor's principal value of largest size. A coupling is the size of eQVzz/h, for the isotope's tabulated quadrupole moment Q (Stone, IAEA, INDC(NDS)-0833, 2021). A site's number counts its element's sites in the structure's order.", "In our tests on five metals of lanthanides with 4f in the core, each relaxed in both codes, our DFT code's and VASP's gradients at atoms other than the lanthanide and Pt differed by up to a quarter, and small ones and their asymmetries by more.", "Any hyperfine field from the 4f moments of Tm is left out.", "The remaining notes are on the crystal's structure and ground state.", "Tm is calculated as trivalent, with its 4f electrons held in the core, so their moment and levels are left out. Its PAW file is pslibrary's, regenerated with an added f projector that was set by agreement with VASP."], "caution": "Some of these results are doubtful; see the notes after them.", "values": {"sites": {"Tm": {"Vzz_1e21_V_per_m2": null}, "Zn1": {"Vzz_1e21_V_per_m2": -3.07, "asymmetry": 0.0, "Vzz_axis": "along c (towards a neighbouring Zn)", "isotope": "67Zn", "quadrupole_coupling_size_MHz": 9.07, "highest_NQR_line_MHz": 2.72}, "Zn2": {"Vzz_1e21_V_per_m2": -1.13, "asymmetry": 0.02, "Vzz_axis": "at 38° to its shortest bond (to Zn)", "isotope": "67Zn", "quadrupole_coupling_size_MHz": 3.33, "highest_NQR_line_MHz": 0.999}, "Zn3": {"Vzz_1e21_V_per_m2": -3.22, "asymmetry": 0.76, "Vzz_axis": "at 47° to its shortest bond (to Zn)", "isotope": "67Zn", "quadrupole_coupling_size_MHz": 9.49, "highest_NQR_line_MHz": 2.61}, "Zn4": {"Vzz_1e21_V_per_m2": 1.42, "asymmetry": 0.47, "Vzz_axis": "at 89° to its shortest bond (to Zn)", "isotope": "67Zn", "quadrupole_coupling_size_MHz": 4.19, "highest_NQR_line_MHz": 1.21}}}, "structure": {"cell": {"a": 8.806, "c": 12.924}, "sites": [["Tm", "6c", 0, 0, 0.3348], ["Zn", "6c", 0, 0, 0.0997], ["Zn", "9d", 0.5, 0, 0.5], ["Zn", "18f", 0.2978, 0, 0], ["Zn", "18h", 0.1621, 0.8379, 0.486]], "relaxed_in": "r²SCAN", "starting_structure": "a measured one from the Crystallography Open Database"}, "ground_state": {"method": "r²SCAN", "program": "our DFT code", "energy_above_hull_meV_per_atom": 0, "magnetic_order_without_4f_moments": "none"}, "notes_on_the_results": {"notes": ["In 10²¹ V/m², Vzz comes out as +0.29 (asymmetry 0.00) at Tm. That isn't given as a value, since the 4f electrons are frozen as a round shell, which leaves out their own gradient.", "At Zn2, a coarser mesh of k-points changes the gradient by 10%.", "At Zn4, a coarser mesh of k-points changes the gradient by 7%."]}, "run_times": {"this_property": ["Our DFT code, r²SCAN single point with electric field gradients, 2 runs (19 atoms): 13 s (400 k-points) and 25 s (704 k-points) on 16 vCPUs (AMD EPYC)."]}}